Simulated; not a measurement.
{"formula": "CsNi2S3", "space_group": "P-3m1", "property": "elastic stiffness", "method": {"name": "r²SCAN, from the stresses under strains of about 1% with the atoms relaxed, at 0 K", "program": "dft", "known_error": "In our tests of r²SCAN on semiconductors and insulators without moments, the bulk modulus was typically 6% from the measured one (167 crystals), and the shear modulus 4%, mostly too high (57)."}, "notes": ["The constants are the independent ones, in Voigt's notation, with x along a and y in the plane of a and b.", "The first three moduli are a polycrystal's, as Hill's means of Reuss's and Voigt's bounds, and they give the sound speeds and the Debye temperature. The hydrostatic bulk modulus is a single crystal's, in the limit of zero pressure. The minimum conductivity is Cahill's estimate of what vibrations alone would carry in the same solid fully disordered, at high temperature, and isn't the crystal's.", "An elastically stable crystal can still have unstable vibrations."], "caution": "Some of these results are doubtful; see the notes after them.", "structure": {"cell": {"a": 6.648, "c": 7.209}, "sites": [["Cs", "2d", "1/3", "2/3", 0.4067], ["Ni", "1a", 0, 0, 0], ["Ni", "3e", 0.5, 0, 0], ["S", "6i", 0.1712, 0.8288, 0.8454]], "relaxed_in": "r²SCAN", "starting_structure": "a calculated one from the Alexandria database"}, "values": {"bulk_modulus_GPa": 34.9, "shear_modulus_GPa": 18.3, "young_modulus_GPa": 46.8, "poisson_ratio": 0.28, "elastically_stable": true, "elastic_constants_GPa": {"C11": 93.8, "C12": 27.9, "C13": 16.6, "C33": 38.1, "C44": 9.6, "C14": 1.5}, "density_g_per_cm3": 4.17, "hydrostatic_bulk_modulus_GPa": 31.1, "bulk_modulus_bounds_GPa": [31.1, 38.7], "shear_modulus_bounds_GPa": [15.3, 21.4], "universal_anisotropy_index": 2.3, "bulk_over_shear_modulus": 1.9, "young_moduli_along_x_y_z_GPa": [81.3, 81.3, 33.6], "linear_compressibilities_along_x_y_z_per_TPa": [5.26, 5.26, 21.7], "longitudinal_sound_speed_km_per_s": 3.77, "transverse_sound_speed_km_per_s": 2.1, "mean_sound_speed_km_per_s": 2.33, "debye_temperature_K": 244, "minimum_lattice_thermal_conductivity_W_per_m_K": 0.55}, "ground_state": {"method": "r²SCAN", "program": "dft", "energy_above_hull_meV_per_atom": 17, "magnetic_order": "none"}, "notes_on_the_results": {"notes": ["The crystal is so anisotropic that its polycrystal's shear modulus, and what follows from that, is only a rough guide.", "The remaining notes are on the crystal's structure and ground state.", "At its size, the gap in r²SCAN is typically 20 to 40% too narrow, by our tests, and can be under half the real one."]}, "run_times": {"this_property": ["r²SCAN relaxation in a fixed cell for the elastic constants, 5 runs (12 atoms, 243 k-points): from 10 s (1 step) to 31 s (3 steps) on 16 vCPUs (Intel Xeon), summing to 1.7 min."]}}